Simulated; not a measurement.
{"material": "Tm on 3C-SiC(001)", "family": "contacts to silicon carbide", "design": {"semiconductor": "3C-SiC", "face": "(001)", "contact": "Tm"}, "name": "Tm on 3C-SiC(001)", "semiconductor": "3C-SiC", "semiconductor_face": "(001)", "contact": "Tm", "contact_structure": "hcp", "contact_space_group": "P6_3/mmc", "spin": "none, so any magnetic order is left out", "terminating_element": null, "segregated_element": null, "method": "Periodic cells of alternating semiconductor and contact, each with two interfaces and its own orientation of the contact, which takes the strain. The learned potential PET-MAD chose each cell's endings and arrangement. Our DFT code then relaxed all but the semiconductor's middle in r²SCAN (PAW, 480 eV). That build's own runs of the bulk crystals set its energies and levels against tables of the crystals' lattices, energies of formation and HSE06 band edges. Those tables and the comparison with measurements were made beforehand, with older builds of our DFT code. A barrier joins r²SCAN's Fermi level to the bulk's HSE06 band edges through the electrostatic potential in that middle, with spin–orbit coupling in the valence edge. It and the interface energy are means of the cell's two interfaces. The interface energy is against the bulk semiconductor and the strained contact, whose strain energy is r²SCAN's, at the chemical potentials given, which are in the middle of any range that is left free, and against the pure element for any added atoms. What any stress in that crystal adds to their difference is taken out. The comparison with measurements doesn't test that strain energy. The interface energy with no reservoir has each cell at the potentials that favour it least, of those that the two crystals allow. A relaxation has settled once its forces are under 0.12 eV/Å and the next step promises under 0.03 eV, or once they are under 0.35 eV/Å and two steps have gained under 0.03 eV.", "check_against_measurements": {"summary": "This method failed its comparison with measurements on such contacts. Against 8 published barriers of cleanly laid or reacted contacts on bare 6H-SiC, it was 0.39 eV off (root mean square), and 0.18 eV too high on average. Seven more, on oxygen-covered 3C-SiC, were 0.71 eV too low. Over all 15, the difference between two contacts was 0.51 eV off, which is worse than the 0.41 eV of predicting none, and had the right sign in only 12 of 23 pairs that differ by 0.2 eV or more. Most compounds, and interface energies, are unchecked. The calculated gaps are 0.11 to 0.14 eV under the measured ones in Hara's thesis (Kyoto University). So these values are this method's, and aren't known to be a real contact's.", "properties": {}}, "notes": ["the 4f electrons of Tm are held in the core, as for a trivalent atom", "every interface is clean and at 0 K; the search lets the outer 3 to 4 Å of each crystal mix, which for a reactive metal can take up most or all of the contact, as that may be only 11 Å thick", "the search is short and can miss the lowest arrangement, and the barriers have no image lowering or band bending", "the k-mesh is shifted to leave out the zone's centre, so states at a band's very edge aren't sampled; a negative barrier means that the Fermi level lies in the band, and its size is rough", "VASP supplied the band edges' small steps from the k-mesh to the true extrema, and the spin–orbit shift", "the learned potential was given Y in place of Tm"], "caution": "Some of these results are doubtful; see the notes after them.", "electron_barrier_eV": 0.41, "hole_barrier_eV": 1.81, "hse06_band_gap_eV": 2.22, "interface_energy_J_per_m2": 0.76, "interface_energy_with_no_reservoir_J_per_m2": 0.91, "values_are": "means over the cells", "cells_without_a_result": 0, "barrier_standard_error_eV": 0.16, "barrier_standard_error_is": "from the 0.27 eV by which such a contact's cells usually scatter", "chemical_potentials_against_the_elements_eV": {"Si": -0.36, "C": -0.36, "Tm": 0.0}, "cells": [{"contact_face": "(0001)", "contact_strains_percent": [4.7, -3.7], "area_angstrom2": 66.3, "formula": "C71Si71Tm36", "electron_barrier_eV": 0.6, "hole_barrier_eV": 1.62, "interface_energy_J_per_m2": 0.66, "rough_electron_barriers_at_the_semiconductors_upper_and_lower_faces_from_the_field_in_its_middle_eV": [0.34, 0.87], "k_mesh": [4, 4, 1], "largest_force_eV_per_angstrom": 0.233, "relaxation_settled": true, "thickest_mixed_layer_angstrom": 1.8, "contact_atoms": 36, "contact_atoms_over_3.6_angstrom_from_the_semiconductors": 17, "structure_from_the_learned_potential": {"lattice_angstrom": [[3.079, 6.157, 0.0], [-9.236, 3.079, 0.0], [1.719, -0.016, 39.619]], "species": ["Tm", "Tm", "Tm", "Tm", "Tm", "Tm", "Si", "Tm", "Tm", "Tm", "Tm", "Tm", "Tm", "C", "C", "C", "C", "C", "C", "C", "Si", "Si", "Si", "Si", "Si", "Si", "Si", "C", "C", "C", "C", "C", "C", "C", "Si", "Si", "Si", "Si", "Si", "Si", "Si", "C", "C", "C", "C", "C", "C", "C", "Si", "Si", "Si", "Si", "Si", "Si", "Si", "C", "C", "C", "C", "C", "C", "C", "Si", "Si", "Si", "Si", "Si", "Si", "Si", "C", "C", "C", "C", "C", "C", "C", "Si", "Si", "Si", "Si", "Si", "Si", "Si", "C", "C", "C", "C", "C", "C", "C", "Si", "Si", "Si", "Si", "Si", "Si", "Si", "C", "C", "C", "C", "C", "C", "C", "Si", "Si", "Si", "Si", "Si", "Si", "Si", "C", "C", "C", "C", "C", "C", "C", "Si", "Si", "Si", "Si", "Si", "Si", "Si", "C", "C", "C", "C", "C", "C", "C", "Si", "Si", "Si", "Si", "Si", "Si", "Si", "C", "C", "C", "C", "C", "C", "C", "Si", "Si", "Si", "Si", "Si", "Si", "Si", "Tm", "Tm", "Tm", "Tm", "Tm", "Tm", "C", "Tm", "Tm", "Tm", "Tm", "Tm", "Tm", "Tm", "Tm", "Tm", "Tm", "Tm", "Tm", "Tm", "Tm", "Tm", "Tm", "Tm", "Tm"], "cartesian_positions_angstrom": [[-0.384, 7.468, -16.365], [-2.302, 4.514, -16.281], [-3.889, 7.853, -16.23], [1.517, 4.643, -16.292], [-0.014, 1.581, -16.214], [-5.782, 4.907, -16.356], [-4.637, 3.082, -14.55], [-1.446, 6.59, -12.903], [-4.719, 5.725, -12.902], [-2.173, 3.178, -12.864], [-7.082, 2.98, -12.848], [1.216, 3.054, -12.762], [1.858, 6.183, -12.766], [-0.022, 4.673, -11.578], [-6.142, 7.652, -11.577], [-0.003, 1.544, -11.502], [-3.025, 1.519, -11.465], [-3.087, 4.77, -11.461], [-6.218, 4.65, -11.461], [-3.078, 7.55, -11.458], [-1.506, 4.692, -10.393], [1.538, 4.623, -10.379], [-4.657, 7.629, -10.39], [-4.592, 1.545, -10.369], [-4.649, 4.62, -10.367], [-1.523, 1.56, -10.35], [-7.719, 4.61, -10.345], [-4.62, 3.082, -9.284], [-1.521, 3.12, -9.274], [-7.719, 3.047, -9.274], [1.542, 6.159, -9.253], [1.532, 3.087, -9.251], [-1.524, 6.182, -9.225], [-4.636, 6.141, -9.225], [-3.07, 3.094, -8.189], [-6.17, 3.072, -8.188], [-6.159, 9.228, -8.166], [-0.003, 3.096, -8.166], [-3.08, 6.161, -8.17], [0.006, 6.162, -8.158], [-6.166, 6.16, -8.157], [-0.002, 1.543, -7.083], [-3.073, 1.556, -7.084], [-6.166, 4.609, -7.083], [-3.08, 7.703, -7.081], [-3.081, 4.62, -7.08], [-6.162, 7.698, -7.066], [0.002, 4.624, -7.065], [-4.617, 1.546, -5.996], [-4.622, 4.615, -5.996], [-7.7, 4.616, -5.992], [-1.539, 1.545, -5.992], [-4.618, 7.697, -5.989], [-1.542, 4.621, -5.989], [1.538, 4.62, -5.982], [-1.539, 3.082, -4.897], [-1.539, 6.162, -4.9], [-7.696, 6.156, -4.896], [1.539, 6.162, -4.896], [-4.618, 3.08, -4.898], [-4.618, 6.155, -4.9], [-7.697, 3.079, -4.897], [0.0, 0.0, -3.81], [0.0, 3.079, -3.81], [-6.157, 3.079, -3.81], [-6.157, 6.157, -3.81], [0.0, 6.157, -3.81], [-3.079, 3.079, -3.81], [-3.079, 6.157, -3.81], [0.0, 1.539, -2.721], [0.0, 4.618, -2.721], [-6.157, 4.618, -2.721], [-6.157, 7.696, -2.721], [-3.079, 1.539, -2.721], [-3.079, 4.618, -2.721], [-3.079, 7.696, -2.721], [-4.618, 7.696, -1.633], [-7.696, 4.618, -1.633], [-4.618, 1.539, -1.633], [-4.618, 4.618, -1.633], [1.539, 4.618, -1.633], [-1.539, 1.539, -1.633], [-1.539, 4.618, -1.633], [-7.696, 3.079, -0.544], [-7.696, 6.157, -0.544], [-4.618, 3.079, -0.544], [-4.618, 6.157, -0.544], [1.539, 6.157, -0.544], [-1.539, 3.079, -0.544], [-1.539, 6.157, -0.544], [-3.079, 6.157, 0.544], [-6.157, 3.079, 0.544], [0.0, 6.157, 0.544], [-3.079, 3.079, 0.544], [-6.157, 6.157, 0.544], [0.0, 0.0, 0.544], [0.0, 3.079, 0.544], [-3.079, 7.696, 1.633], [-6.157, 4.618, 1.633], [-3.079, 1.539, 1.633], [-3.079, 4.618, 1.633], [-6.157, 7.696, 1.633], [0.0, 1.539, 1.633], [0.0, 4.618, 1.633], [-1.539, 4.618, 2.721], [-4.618, 1.539, 2.721], [1.539, 4.618, 2.721], [-1.539, 1.539, 2.721], [-4.618, 4.618, 2.721], [-4.618, 7.696, 2.721], [-7.696, 4.618, 2.721], [-1.539, 6.157, 3.81], [-4.618, 3.079, 3.81], [1.539, 6.157, 3.81], [-1.539, 3.079, 3.81], [-4.618, 6.157, 3.81], [-7.696, 3.079, 3.81], [1.539, 3.079, 3.81], [0.002, 3.065, 4.903], [0.005, 6.148, 4.895], [-6.16, 6.158, 4.902], [-0.0, 0.003, 4.907], [-3.078, 3.073, 4.889], [-3.08, 6.159, 4.89], [-6.158, 3.087, 4.895], [-3.098, 4.614, 5.968], [-3.056, 1.53, 5.979], [-3.068, 7.707, 5.978], [0.002, 4.6, 5.991], [-6.177, 4.624, 6.002], [-6.159, 7.701, 6.005], [0.004, 1.533, 6.027], [-1.566, 4.607, 7.038], [-4.589, 1.532, 7.046], [-4.596, 7.703, 7.066], [-4.632, 4.627, 7.067], [1.532, 4.606, 7.092], [-1.545, 1.528, 7.106], [-7.693, 4.616, 7.124], [-1.54, 6.141, 8.094], [-4.6, 3.076, 8.122], [-4.597, 6.173, 8.136], [-1.577, 3.076, 8.166], [1.517, 6.147, 8.202], [-7.673, 3.082, 8.219], [-7.691, 6.144, 8.237], [-3.039, 6.225, 9.225], [-0.076, 5.899, 9.233], [-6.082, 2.806, 9.243], [-0.058, 3.361, 9.247], [-6.168, 8.934, 9.261], [-3.114, 3.24, 9.268], [-6.081, 6.44, 9.259], [-7.647, 4.646, 10.894], [-1.781, 1.411, 11.195], [-4.201, 4.798, 11.529], [-2.295, 7.664, 11.699], [-0.578, 4.596, 11.806], [-6.024, 7.679, 11.921], [-4.09, 6.727, 13.018], [0.106, 2.425, 14.356], [-7.141, 2.541, 14.472], [-5.642, 5.626, 14.543], [-3.402, 2.612, 14.501], [-2.272, 5.794, 14.531], [1.346, 5.699, 14.58], [-2.31, 7.746, 17.48], [-3.905, 4.668, 17.514], [-7.501, 4.63, 17.511], [-1.824, 1.517, 17.455], [-5.932, 7.71, 17.466], [-0.343, 4.576, 17.414], [-7.229, 2.57, 20.479], [-5.75, 5.668, 20.38], [-0.061, 2.533, 20.393], [-3.594, 2.636, 20.398], [1.443, 5.595, 20.355], [-2.098, 5.741, 20.408]]}, "structure_relaxed_in_r2scan": {"lattice_angstrom": [[3.079, 6.157, 0.0], [-9.236, 3.079, 0.0], [1.609, -0.064, 38.807]], "species": ["Tm", "Tm", "Tm", "Tm", "Tm", "Tm", "Si", "Tm", "Tm", "Tm", "Tm", "Tm", "Tm", "C", "C", "C", "C", "C", "C", "C", "Si", "Si", "Si", "Si", "Si", "Si", "Si", "C", "C", "C", "C", "C", "C", "C", "Si", "Si", "Si", "Si", "Si", "Si", "Si", "C", "C", "C", "C", "C", "C", "C", "Si", "Si", "Si", "Si", "Si", "Si", "Si", "C", "C", "C", "C", "C", "C", "C", "Si", "Si", "Si", "Si", "Si", "Si", "Si", "C", "C", "C", "C", "C", "C", "C", "Si", "Si", "Si", "Si", "Si", "Si", "Si", "C", "C", "C", "C", "C", "C", "C", "Si", "Si", "Si", "Si", "Si", "Si", "Si", "C", "C", "C", "C", "C", "C", "C", "Si", "Si", "Si", "Si", "Si", "Si", "Si", "C", "C", "C", "C", "C", "C", "C", "Si", "Si", "Si", "Si", "Si", "Si", "Si", "C", "C", "C", "C", "C", "C", "C", "Si", "Si", "Si", "Si", "Si", "Si", "Si", "C", "C", "C", "C", "C", "C", "C", "Si", "Si", "Si", "Si", "Si", "Si", "Si", "Tm", "Tm", "Tm", "Tm", "Tm", "Tm", "C", "Tm", "Tm", "Tm", "Tm", "Tm", "Tm", "Tm", "Tm", "Tm", "Tm", "Tm", "Tm", "Tm", "Tm", "Tm", "Tm", "Tm", "Tm"], "cartesian_positions_angstrom": [[-0.228, 7.35, -16.061], [-2.331, 4.495, -16.119], [-3.852, 7.85, -16.013], [1.531, 4.64, -16.15], [0.052, 1.588, -15.978], [-5.797, 5.048, -16.086], [-4.656, 3.053, -14.536], [-1.465, 6.548, -12.824], [-4.706, 5.77, -12.817], [-2.179, 3.167, -12.802], [-7.079, 2.992, -12.77], [1.234, 3.057, -12.714], [1.843, 6.186, -12.722], [-0.012, 4.662, -11.562], [-6.15, 7.656, -11.558], [-0.001, 1.54, -11.509], [-3.03, 1.497, -11.47], [-3.074, 4.754, -11.474], [-6.212, 4.665, -11.462], [-3.09, 7.555, -11.467], [-1.506, 4.671, -10.383], [1.537, 4.62, -10.364], [-4.657, 7.64, -10.376], [-4.602, 1.543, -10.362], [-4.637, 4.613, -10.36], [-1.522, 1.548, -10.341], [-7.72, 4.613, -10.335], [-4.619, 3.078, -9.284], [-1.523, 3.106, -9.272], [-7.716, 3.052, -9.27], [1.542, 6.155, -9.247], [1.531, 3.084, -9.245], [-1.528, 6.174, -9.234], [-4.633, 6.138, -9.23], [-3.07, 3.087, -8.187], [-6.168, 3.07, -8.186], [-6.16, 9.226, -8.163], [-0.002, 3.09, -8.163], [-3.079, 6.157, -8.173], [0.0, 6.159, -8.16], [-6.161, 6.156, -8.159], [-0.001, 1.54, -7.08], [-3.074, 1.55, -7.083], [-6.164, 4.607, -7.083], [-3.079, 7.698, -7.081], [-3.08, 4.616, -7.081], [-6.16, 7.694, -7.067], [0.001, 4.621, -7.066], [-4.617, 1.544, -5.995], [-4.62, 4.614, -5.995], [-7.699, 4.614, -5.99], [-1.539, 1.543, -5.99], [-4.617, 7.696, -5.989], [-1.542, 4.618, -5.989], [1.538, 4.618, -5.983], [-1.539, 3.08, -4.896], [-1.54, 6.16, -4.9], [-7.696, 6.155, -4.896], [1.538, 6.16, -4.896], [-4.618, 3.079, -4.897], [-4.618, 6.154, -4.9], [-7.697, 3.077, -4.896], [0.0, 0.0, -3.81], [0.0, 3.079, -3.81], [-6.157, 3.079, -3.81], [-6.157, 6.157, -3.81], [0.0, 6.157, -3.81], [-3.079, 3.079, -3.81], [-3.079, 6.157, -3.81], [0.0, 1.539, -2.721], [0.0, 4.618, -2.721], [-6.157, 4.618, -2.721], [-6.157, 7.696, -2.721], [-3.079, 1.539, -2.721], [-3.079, 4.618, -2.721], [-3.079, 7.696, -2.721], [-4.618, 7.696, -1.633], [-7.696, 4.618, -1.633], [-4.618, 1.539, -1.633], [-4.618, 4.618, -1.633], [1.539, 4.618, -1.633], [-1.539, 1.539, -1.633], [-1.539, 4.618, -1.633], [-7.696, 3.079, -0.544], [-7.696, 6.157, -0.544], [-4.618, 3.079, -0.544], [-4.618, 6.157, -0.544], [1.539, 6.157, -0.544], [-1.539, 3.079, -0.544], [-1.539, 6.157, -0.544], [-3.079, 6.157, 0.544], [-6.157, 3.079, 0.544], [0.0, 6.157, 0.544], [-3.079, 3.079, 0.544], [-6.157, 6.157, 0.544], [0.0, 0.0, 0.544], [0.0, 3.079, 0.544], [-3.079, 7.696, 1.633], [-6.157, 4.618, 1.633], [-3.079, 1.539, 1.633], [-3.079, 4.618, 1.633], [-6.157, 7.696, 1.633], [0.0, 1.539, 1.633], [0.0, 4.618, 1.633], [-1.539, 4.618, 2.721], [-4.618, 1.539, 2.721], [1.539, 4.618, 2.721], [-1.539, 1.539, 2.721], [-4.618, 4.618, 2.721], [-4.618, 7.696, 2.721], [-7.696, 4.618, 2.721], [-1.539, 6.157, 3.81], [-4.618, 3.079, 3.81], [1.539, 6.157, 3.81], [-1.539, 3.079, 3.81], [-4.618, 6.157, 3.81], [-7.696, 3.079, 3.81], [1.539, 3.079, 3.81], [-0.0, 3.071, 4.903], [0.003, 6.153, 4.902], [-6.161, 6.159, 4.9], [-0.002, 0.007, 4.905], [-3.078, 3.071, 4.897], [-3.079, 6.156, 4.895], [-6.158, 3.082, 4.896], [-3.091, 4.61, 5.979], [-3.068, 1.531, 5.995], [-3.067, 7.7, 5.981], [-0.001, 4.606, 5.995], [-6.179, 4.621, 5.988], [-6.156, 7.703, 5.996], [-0.007, 1.541, 6.015], [-1.557, 4.606, 7.063], [-4.605, 1.528, 7.074], [-4.599, 7.701, 7.064], [-4.642, 4.62, 7.06], [1.539, 4.614, 7.088], [-1.546, 1.534, 7.116], [-7.703, 4.622, 7.107], [-1.54, 6.137, 8.138], [-4.634, 3.074, 8.138], [-4.608, 6.164, 8.121], [-1.563, 3.077, 8.2], [1.53, 6.148, 8.205], [-7.692, 3.084, 8.194], [-7.69, 6.156, 8.215], [-3.074, 6.052, 9.24], [-0.048, 5.942, 9.284], [-6.132, 2.988, 9.275], [-0.023, 3.302, 9.289], [-6.155, 9.024, 9.296], [-3.139, 3.292, 9.284], [-6.091, 6.328, 9.279], [-7.613, 4.677, 11.192], [-1.731, 1.482, 11.239], [-4.032, 4.781, 11.619], [-2.265, 7.664, 11.598], [-0.286, 4.624, 11.826], [-5.949, 7.699, 11.837], [-4.032, 6.777, 12.941], [0.102, 2.51, 14.385], [-7.065, 2.576, 14.313], [-5.621, 5.733, 14.43], [-3.424, 2.624, 14.504], [-2.215, 5.825, 14.363], [1.426, 5.799, 14.455], [-2.274, 7.767, 17.263], [-3.909, 4.704, 17.24], [-7.472, 4.618, 17.257], [-1.801, 1.51, 17.242], [-5.925, 7.717, 17.206], [-0.359, 4.584, 17.116], [-7.252, 2.58, 20.025], [-5.751, 5.658, 19.925], [-0.012, 2.499, 19.97], [-3.496, 2.692, 20.129], [1.384, 5.617, 19.87], [-2.124, 5.813, 19.956]]}}, {"contact_face": "(0001)", "contact_strains_percent": [3.8, -0.1], "area_angstrom2": 56.9, "formula": "C57Si60Tm25", "electron_barrier_eV": 0.37, "hole_barrier_eV": 1.85, "interface_energy_J_per_m2": 0.81, "rough_electron_barriers_at_the_semiconductors_upper_and_lower_faces_from_the_field_in_its_middle_eV": [0.43, 0.32], "k_mesh": [6, 4, 1], "largest_force_eV_per_angstrom": 0.054, "relaxation_settled": true, "thickest_mixed_layer_angstrom": 0.0, "contact_atoms": 25, "contact_atoms_over_3.6_angstrom_from_the_semiconductors": 15, "structure_from_the_learned_potential": {"lattice_angstrom": [[-6.157, 0.0, 0.0], [-3.079, -9.236, 0.0], [-4.105, -4.318, 36.208]], "species": ["Tm", "Tm", "Tm", "Tm", "Tm", "Tm", "Tm", "Tm", "Tm", "Tm", "Si", "Si", "Si", "Si", "Si", "Si", "C", "C", "C", "C", "C", "C", "Si", "Si", "Si", "Si", "Si", "Si", "C", "C", "C", "C", "C", "C", "Si", "Si", "Si", "Si", "Si", "Si", "C", "C", "C", "C", "C", "C", "Si", "Si", "Si", "Si", "Si", "Si", "C", "C", "C", "C", "C", "C", "Si", "Si", "Si", "Si", "Si", "Si", "C", "C", "C", "C", "C", "C", "Si", "Si", "Si", "Si", "Si", "Si", "C", "C", "C", "C", "C", "C", "Si", "Si", "Si", "Si", "Si", "Si", "C", "C", "C", "C", "C", "C", "Si", "Si", "Si", "Si", "Si", "Si", "C", "C", "C", "C", "C", "C", "Si", "Si", "Si", "Si", "Si", "Si", "C", "C", "C", "C", "C", "C", "Si", "Si", "Si", "Si", "Si", "Si", "C", "C", "C", "Tm", "Tm", "Tm", "Tm", "Tm", "Tm", "Tm", "Tm", "Tm", "Tm", "Tm", "Tm", "Tm", "Tm", "Tm"], "cartesian_positions_angstrom": [[-2.092, -0.368, -15.634], [-5.167, -5.759, -15.627], [-5.23, -2.046, -15.597], [-2.147, -4.082, -15.606], [-8.376, -7.681, -15.516], [-6.128, -7.681, -12.997], [-3.088, -2.235, -12.818], [-6.169, -3.892, -12.81], [-6.161, -0.211, -12.217], [-3.081, -5.929, -12.213], [-7.417, -7.691, -10.38], [-4.892, -7.692, -10.374], [-1.806, -1.612, -10.315], [-4.884, -4.536, -10.315], [-7.434, -4.538, -10.313], [-4.359, -1.61, -10.314], [-4.619, -0.008, -9.305], [-4.619, -6.137, -9.304], [-7.698, -6.138, -9.304], [-1.54, -0.01, -9.304], [-4.621, -3.073, -9.172], [-1.542, -3.074, -9.172], [-3.079, -6.153, -8.211], [-3.079, -9.233, -8.212], [-3.079, -0.01, -8.179], [-6.157, -6.138, -8.178], [-6.159, -3.044, -8.116], [-3.081, -3.103, -8.116], [-3.08, -7.694, -7.122], [-6.158, -7.692, -7.105], [-3.08, -1.532, -7.073], [-6.159, -4.616, -7.074], [-6.158, -1.502, -7.07], [-3.079, -4.648, -7.071], [-4.614, -7.694, -6.004], [-7.701, -7.694, -6.004], [-4.619, -1.526, -5.981], [-7.698, -4.628, -5.982], [-4.618, -4.627, -5.983], [-1.54, -1.526, -5.982], [-1.54, -3.077, -4.904], [-1.54, 0.01, -4.902], [-4.618, -3.078, -4.905], [-4.618, 0.01, -4.902], [-7.696, -6.164, -4.902], [-4.618, -6.162, -4.902], [-6.157, -6.157, -3.81], [-6.157, -3.079, -3.81], [-3.079, -6.157, -3.81], [-3.079, -3.079, -3.81], [-3.079, 0.0, -3.81], [0.0, 0.0, -3.81], [-6.157, -4.618, -2.721], [-6.157, -1.539, -2.721], [-3.079, -4.618, -2.721], [-3.079, -1.539, -2.721], [-6.157, -7.696, -2.721], [-3.079, -7.696, -2.721], [-4.618, -7.696, -1.633], [-4.618, -4.618, -1.633], [-7.696, -7.696, -1.633], [-1.539, -4.618, -1.633], [-1.539, -1.539, -1.633], [-4.618, -1.539, -1.633], [-4.618, -6.157, -0.544], [-4.618, -3.079, -0.544], [-7.696, -6.157, -0.544], [-1.539, -3.079, -0.544], [-1.539, 0.0, -0.544], [-4.618, 0.0, -0.544], [-3.079, -9.236, 0.544], [-3.079, -6.157, 0.544], [-6.157, -9.236, 0.544], [-6.157, -6.157, 0.544], [-6.157, -3.079, 0.544], [-3.079, -3.079, 0.544], [-3.079, -7.696, 1.633], [-3.079, -4.618, 1.633], [-6.157, -7.696, 1.633], [-6.157, -4.618, 1.633], [-6.157, -1.539, 1.633], [-3.079, -1.539, 1.633], [-4.618, -1.539, 2.721], [-7.696, -7.696, 2.721], [-1.539, -1.539, 2.721], [-4.618, -7.696, 2.721], [-4.618, -4.618, 2.721], [-1.539, -4.618, 2.721], [-7.696, -9.236, 3.81], [-7.696, -6.157, 3.81], [-4.618, -9.236, 3.81], [-4.618, -6.157, 3.81], [-4.618, -3.079, 3.81], [-1.539, -3.079, 3.81], [-3.08, -3.096, 4.9], [-6.156, -9.238, 4.891], [-6.156, -3.101, 4.908], [-3.077, -9.237, 4.891], [-3.08, -6.142, 4.899], [-6.156, -6.138, 4.908], [-6.152, -1.559, 5.961], [-6.151, -7.68, 5.96], [-3.08, -7.679, 5.962], [-3.08, -1.56, 5.962], [-3.086, -4.62, 6.036], [-6.16, -4.62, 6.069], [-7.69, -7.679, 7.022], [-1.534, -1.563, 7.024], [-4.616, -7.679, 7.04], [-4.616, -1.562, 7.04], [-1.572, -4.621, 7.171], [-4.596, -4.62, 7.178], [-7.683, -9.228, 8.038], [-1.526, -0.012, 8.038], [-1.551, -3.029, 8.218], [-7.707, -6.214, 8.218], [-4.61, -3.038, 8.257], [-4.608, -6.202, 8.258], [-6.135, 0.001, 9.088], [-6.134, -9.246, 9.088], [-6.173, -3.016, 9.327], [-6.171, -6.227, 9.328], [-3.058, -6.626, 9.35], [-3.06, -2.619, 9.351], [-6.185, -1.346, 10.411], [-6.188, -7.898, 10.412], [-6.284, -4.621, 10.476], [-4.056, -4.618, 11.444], [-4.08, -8.396, 11.649], [-4.082, -0.842, 11.649], [-7.136, -6.393, 11.978], [-0.978, -2.844, 11.98], [-3.208, -6.435, 14.716], [-3.203, -2.796, 14.718], [-6.227, -0.876, 14.847], [-6.224, -8.36, 14.836], [-6.231, -4.612, 14.967], [-4.156, -0.95, 17.695], [-4.164, -8.272, 17.702], [-7.254, -6.495, 17.709], [-4.136, -4.602, 17.7], [-1.108, -2.748, 17.751]]}, "structure_relaxed_in_r2scan": {"lattice_angstrom": [[-6.157, 0.0, 0.0], [-3.079, -9.236, 0.0], [-4.034, -4.319, 35.632]], "species": ["Tm", "Tm", "Tm", "Tm", "Tm", "Tm", "Tm", "Tm", "Tm", "Tm", "Si", "Si", "Si", "Si", "Si", "Si", "C", "C", "C", "C", "C", "C", "Si", "Si", "Si", "Si", "Si", "Si", "C", "C", "C", "C", "C", "C", "Si", "Si", "Si", "Si", "Si", "Si", "C", "C", "C", "C", "C", "C", "Si", "Si", "Si", "Si", "Si", "Si", "C", "C", "C", "C", "C", "C", "Si", "Si", "Si", "Si", "Si", "Si", "C", "C", "C", "C", "C", "C", "Si", "Si", "Si", "Si", "Si", "Si", "C", "C", "C", "C", "C", "C", "Si", "Si", "Si", "Si", "Si", "Si", "C", "C", "C", "C", "C", "C", "Si", "Si", "Si", "Si", "Si", "Si", "C", "C", "C", "C", "C", "C", "Si", "Si", "Si", "Si", "Si", "Si", "C", "C", "C", "C", "C", "C", "Si", "Si", "Si", "Si", "Si", "Si", "C", "C", "C", "Tm", "Tm", "Tm", "Tm", "Tm", "Tm", "Tm", "Tm", "Tm", "Tm", "Tm", "Tm", "Tm", "Tm", "Tm"], "cartesian_positions_angstrom": [[-2.091, -0.367, -15.512], [-5.158, -5.778, -15.496], [-5.236, -2.042, -15.488], [-2.161, -4.072, -15.51], [-8.387, -7.673, -15.456], [-6.148, -7.695, -12.954], [-3.018, -2.237, -12.778], [-6.1, -3.92, -12.776], [-6.181, -0.212, -12.281], [-3.112, -5.947, -12.275], [-7.494, -7.696, -10.391], [-4.829, -7.698, -10.395], [-1.736, -1.597, -10.346], [-4.819, -4.557, -10.344], [-7.489, -4.555, -10.362], [-4.413, -1.6, -10.361], [-4.618, -0.008, -9.304], [-4.619, -6.151, -9.3], [-7.697, -6.147, -9.305], [-1.541, -0.005, -9.298], [-4.616, -3.076, -9.203], [-1.538, -3.08, -9.204], [-3.079, -6.157, -8.207], [-3.079, -9.234, -8.206], [-3.08, -0.01, -8.18], [-6.158, -6.146, -8.181], [-6.156, -3.051, -8.141], [-3.077, -3.105, -8.141], [-3.078, -7.695, -7.111], [-6.158, -7.696, -7.099], [-3.078, -1.54, -7.079], [-6.157, -4.616, -7.08], [-6.158, -1.513, -7.074], [-3.079, -4.643, -7.074], [-4.614, -7.696, -6.002], [-7.701, -7.696, -6.001], [-4.618, -1.531, -5.988], [-7.697, -4.626, -5.988], [-4.618, -4.626, -5.988], [-1.539, -1.53, -5.987], [-1.539, -3.078, -4.904], [-1.54, 0.006, -4.902], [-4.618, -3.078, -4.904], [-4.617, 0.005, -4.902], [-7.696, -6.162, -4.902], [-4.618, -6.162, -4.902], [-6.157, -6.157, -3.81], [-6.157, -3.079, -3.81], [-3.079, -6.157, -3.81], [-3.079, -3.079, -3.81], [-3.079, 0.0, -3.81], [0.0, 0.0, -3.81], [-6.157, -4.618, -2.721], [-6.157, -1.539, -2.721], [-3.079, -4.618, -2.721], [-3.079, -1.539, -2.721], [-6.157, -7.696, -2.721], [-3.079, -7.696, -2.721], [-4.618, -7.696, -1.633], [-4.618, -4.618, -1.633], [-7.696, -7.696, -1.633], [-1.539, -4.618, -1.633], [-1.539, -1.539, -1.633], [-4.618, -1.539, -1.633], [-4.618, -6.157, -0.544], [-4.618, -3.079, -0.544], [-7.696, -6.157, -0.544], [-1.539, -3.079, -0.544], [-1.539, 0.0, -0.544], [-4.618, 0.0, -0.544], [-3.079, -9.236, 0.544], [-3.079, -6.157, 0.544], [-6.157, -9.236, 0.544], [-6.157, -6.157, 0.544], [-6.157, -3.079, 0.544], [-3.079, -3.079, 0.544], [-3.079, -7.696, 1.633], [-3.079, -4.618, 1.633], [-6.157, -7.696, 1.633], [-6.157, -4.618, 1.633], [-6.157, -1.539, 1.633], [-3.079, -1.539, 1.633], [-4.618, -1.539, 2.721], [-7.696, -7.696, 2.721], [-1.539, -1.539, 2.721], [-4.618, -7.696, 2.721], [-4.618, -4.618, 2.721], [-1.539, -4.618, 2.721], [-7.696, -9.236, 3.81], [-7.696, -6.157, 3.81], [-4.618, -9.236, 3.81], [-4.618, -6.157, 3.81], [-4.618, -3.079, 3.81], [-1.539, -3.079, 3.81], [-3.08, -3.093, 4.905], [-6.157, -9.239, 4.894], [-6.157, -3.096, 4.911], [-3.078, -9.232, 4.894], [-3.079, -6.143, 4.905], [-6.157, -6.14, 4.911], [-6.154, -1.551, 5.964], [-6.154, -7.685, 5.965], [-3.079, -7.679, 5.972], [-3.079, -1.557, 5.972], [-3.081, -4.618, 6.038], [-6.161, -4.618, 6.063], [-7.689, -7.675, 7.041], [-1.532, -1.562, 7.041], [-4.621, -7.682, 7.05], [-4.621, -1.554, 7.049], [-1.566, -4.618, 7.178], [-4.6, -4.618, 7.171], [-7.681, -9.226, 8.059], [-1.524, -0.011, 8.06], [-1.545, -3.028, 8.236], [-7.702, -6.209, 8.236], [-4.615, -3.037, 8.242], [-4.615, -6.2, 8.244], [-6.132, 0.024, 9.116], [-6.133, -9.262, 9.116], [-6.159, -3.023, 9.338], [-6.16, -6.216, 9.34], [-3.072, -6.551, 9.364], [-3.073, -2.685, 9.364], [-6.163, -1.34, 10.436], [-6.164, -7.898, 10.439], [-6.236, -4.619, 10.501], [-4.058, -4.62, 11.558], [-4.083, -8.377, 11.627], [-4.085, -0.857, 11.628], [-7.079, -6.39, 11.963], [-0.929, -2.846, 11.953], [-3.201, -6.466, 14.627], [-3.188, -2.774, 14.628], [-6.235, -0.898, 14.748], [-6.222, -8.341, 14.736], [-6.235, -4.591, 14.826], [-4.132, -0.941, 17.404], [-4.138, -8.29, 17.451], [-7.232, -6.494, 17.423], [-4.118, -4.601, 17.41], [-1.082, -2.759, 17.512]]}}, {"contact_face": "(0001)", "contact_strains_percent": [-0.1, -1.2], "area_angstrom2": 75.8, "formula": "C72Si80Tm35", "electron_barrier_eV": 0.26, "hole_barrier_eV": 1.96, "interface_energy_J_per_m2": 0.82, "rough_electron_barriers_at_the_semiconductors_upper_and_lower_faces_from_the_field_in_its_middle_eV": [0.15, 0.37], "k_mesh": [4, 2, 1], "largest_force_eV_per_angstrom": 0.1, "relaxation_settled": true, "thickest_mixed_layer_angstrom": 0.0, "contact_atoms": 35, "contact_atoms_over_3.6_angstrom_from_the_semiconductors": 21, "structure_from_the_learned_potential": {"lattice_angstrom": [[-6.157, 0.0, 0.0], [-3.079, -12.314, 0.0], [1.721, 1.964, 35.986]], "species": ["Tm", "Tm", "Tm", "Tm", "Tm", "Tm", "Tm", "Tm", "Tm", "Tm", "Tm", "Tm", "Tm", "Tm", "Si", "Si", "Si", "Si", "Si", "Si", "Si", "Si", "C", "C", "C", "C", "C", "C", "C", "C", "Si", "Si", "Si", "Si", "Si", "Si", "Si", "Si", "C", "C", "C", "C", "C", "C", "C", "C", "Si", "Si", "Si", "Si", "Si", "Si", "Si", "Si", "C", "C", "C", "C", "C", "C", "C", "C", "Si", "Si", "Si", "Si", "Si", "Si", "Si", "Si", "C", "C", "C", "C", "C", "C", "C", "C", "Si", "Si", "Si", "Si", "Si", "Si", "Si", "Si", "C", "C", "C", "C", "C", "C", "C", "C", "Si", "Si", "Si", "Si", "Si", "Si", "Si", "Si", "C", "C", "C", "C", "C", "C", "C", "C", "Si", "Si", "Si", "Si", "Si", "Si", "Si", "Si", "C", "C", "C", "C", "C", "C", "C", "C", "Si", "Si", "Si", "Si", "Si", "Si", "Si", "Si", "C", "C", "C", "C", "C", "C", "C", "C", "Si", "Si", "Si", "Si", "Si", "Si", "Si", "Si", "C", "C", "C", "C", "C", "C", "C", "C", "Si", "Si", "Si", "Si", "Si", "Si", "Si", "Si", "Tm", "Tm", "Tm", "Tm", "Tm", "Tm", "Tm", "Tm", "Tm", "Tm", "Tm", "Tm", "Tm", "Tm", "Tm", "Tm", "Tm", "Tm", "Tm", "Tm", "Tm"], "cartesian_positions_angstrom": [[-5.257, -9.225, -15.794], [-2.139, -0.511, -15.684], [-5.208, -5.622, -15.679], [-2.166, -4.044, -15.628], [-5.251, -2.091, -15.615], [-8.402, -10.949, -15.508], [-2.244, -7.496, -15.508], [-6.122, -7.475, -12.998], [-6.125, -10.972, -13.0], [-6.194, -3.846, -12.785], [-3.114, -2.291, -12.791], [-6.164, -0.282, -12.183], [-3.068, -9.229, -12.123], [-3.084, -5.863, -12.173], [-7.398, -7.649, -10.374], [-7.399, -10.814, -10.374], [-4.906, -10.811, -10.37], [-4.905, -7.651, -10.369], [-1.818, -1.627, -10.295], [-4.896, -4.521, -10.294], [-1.271, -4.526, -10.286], [-4.354, -1.622, -10.288], [-7.696, -9.231, -9.33], [-4.618, -9.23, -9.325], [-4.62, -6.12, -9.285], [-1.542, -0.028, -9.285], [-1.538, -6.123, -9.282], [-4.616, -0.024, -9.282], [-4.622, -3.074, -9.144], [-1.544, -3.073, -9.144], [-3.077, -9.232, -8.236], [-6.158, -0.001, -8.201], [-3.079, -6.148, -8.201], [-6.156, -9.231, -8.198], [-3.078, -0.02, -8.163], [-6.156, -6.128, -8.163], [-6.16, -3.042, -8.094], [-3.082, -3.107, -8.094], [-3.078, -10.765, -7.128], [-3.078, -7.7, -7.129], [-6.157, -7.693, -7.108], [-6.158, -10.77, -7.107], [-6.159, -4.614, -7.055], [-3.08, -1.536, -7.055], [-3.08, -4.651, -7.054], [-6.158, -1.499, -7.054], [-7.701, -10.769, -6.006], [-7.701, -7.699, -6.007], [-4.613, -7.699, -6.007], [-4.613, -10.768, -6.007], [-4.618, -4.629, -5.971], [-4.619, -1.525, -5.97], [-1.541, -4.629, -5.97], [-1.54, -1.525, -5.97], [-7.698, -9.234, -4.913], [-1.54, -6.169, -4.9], [-1.54, -3.077, -4.898], [-4.617, -9.234, -4.913], [-4.618, -6.169, -4.9], [-4.618, -3.077, -4.898], [-4.618, 0.014, -4.9], [-1.54, 0.015, -4.9], [-6.157, -12.314, -3.81], [-6.157, -9.236, -3.81], [-6.157, -6.157, -3.81], [-3.079, -12.314, -3.81], [-3.079, -9.236, -3.81], [-3.079, -6.157, -3.81], [-3.079, -3.079, -3.81], [-6.157, -3.079, -3.81], [-6.157, -10.775, -2.721], [-6.157, -7.696, -2.721], [-6.157, -4.618, -2.721], [-3.079, -10.775, -2.721], [-3.079, -7.696, -2.721], [-3.079, -4.618, -2.721], [-3.079, -1.539, -2.721], [-6.157, -1.539, -2.721], [-1.539, -1.539, -1.633], [-4.618, -10.775, -1.633], [-4.618, -7.696, -1.633], [-4.618, -1.539, -1.633], [-7.696, -10.775, -1.633], [-7.696, -7.696, -1.633], [-1.539, -4.618, -1.633], [-4.618, -4.618, -1.633], [-1.539, 0.0, -0.544], [-4.618, -9.236, -0.544], [-4.618, -6.157, -0.544], [-4.618, 0.0, -0.544], [-7.696, -9.236, -0.544], [-1.539, -6.157, -0.544], [-1.539, -3.079, -0.544], [-4.618, -3.079, -0.544], [-6.157, -3.079, 0.544], [-3.079, -12.314, 0.544], [-3.079, -9.236, 0.544], [-3.079, -3.079, 0.544], [-6.157, -12.314, 0.544], [-6.157, -9.236, 0.544], [-6.157, -6.157, 0.544], [-3.079, -6.157, 0.544], [-6.157, -1.539, 1.633], [-3.079, -10.775, 1.633], [-3.079, -7.696, 1.633], [-3.079, -1.539, 1.633], [-6.157, -10.775, 1.633], [-6.157, -7.696, 1.633], [-6.157, -4.618, 1.633], [-3.079, -4.618, 1.633], [-4.618, -4.618, 2.721], [-4.618, -1.539, 2.721], [-7.696, -10.775, 2.721], [-1.539, -4.618, 2.721], [-1.539, -1.539, 2.721], [-4.618, -10.775, 2.721], [-4.618, -7.696, 2.721], [-7.696, -7.696, 2.721], [-4.618, -3.079, 3.81], [-7.696, -12.314, 3.81], [-7.696, -9.236, 3.81], [-1.539, -3.079, 3.81], [-4.618, -12.314, 3.81], [-4.618, -9.236, 3.81], [-4.618, -6.157, 3.81], [-1.539, -6.157, 3.81], [-3.079, -6.151, 4.895], [-3.077, -3.089, 4.895], [-6.149, -12.31, 4.896], [-6.156, -6.151, 4.895], [-6.158, -3.089, 4.895], [-3.086, -12.31, 4.896], [-3.086, -9.244, 4.896], [-6.149, -9.244, 4.896], [-3.091, -7.698, 5.975], [-6.144, -7.698, 5.975], [-6.169, -1.543, 5.974], [-3.066, -1.543, 5.974], [-3.079, -4.621, 6.01], [-6.157, -4.62, 6.01], [-3.091, -10.777, 6.012], [-6.143, -10.777, 6.012], [-7.696, -7.706, 7.013], [-4.618, -1.538, 7.013], [-7.695, -10.778, 7.07], [-4.618, -7.69, 7.074], [-1.539, -1.554, 7.073], [-4.618, -4.625, 7.105], [-1.539, -4.618, 7.103], [-4.616, -10.779, 7.139], [-7.695, -6.183, 8.096], [-4.617, -3.06, 8.098], [-7.696, -12.313, 8.129], [-7.695, -9.245, 8.13], [-4.616, -9.206, 8.2], [-1.538, -0.037, 8.2], [-1.54, -3.091, 8.237], [-4.619, -6.153, 8.24], [-3.117, -0.298, 9.216], [-6.195, -8.947, 9.218], [-6.114, -0.302, 9.217], [-3.036, -8.942, 9.218], [-3.003, -6.455, 9.224], [-6.231, -6.459, 9.226], [-6.083, -2.79, 9.225], [-3.152, -2.785, 9.226], [-7.69, -10.78, 11.075], [-4.627, -5.16, 11.25], [-1.547, -4.093, 11.25], [-4.62, -1.857, 11.633], [-7.698, -7.397, 11.64], [-4.617, -8.976, 11.706], [-1.542, -0.268, 11.703], [-3.506, -3.714, 14.415], [-6.58, -5.531, 14.413], [-3.506, -10.782, 14.442], [-3.583, -7.177, 14.489], [-6.664, -2.074, 14.471], [-3.585, -0.166, 14.488], [-6.664, -9.074, 14.491], [-7.638, -7.258, 17.424], [-4.608, -5.458, 17.414], [-1.503, -3.782, 17.413], [-7.659, -10.752, 17.44], [-4.602, -9.036, 17.403], [-4.578, -1.952, 17.403], [-1.502, -0.257, 17.398]]}, "structure_relaxed_in_r2scan": {"lattice_angstrom": [[-6.157, 0.0, 0.0], [-3.079, -12.314, 0.0], [1.597, 1.967, 35.272]], "species": ["Tm", "Tm", "Tm", "Tm", "Tm", "Tm", "Tm", "Tm", "Tm", "Tm", "Tm", "Tm", "Tm", "Tm", "Si", "Si", "Si", "Si", "Si", "Si", "Si", "Si", "C", "C", "C", "C", "C", "C", "C", "C", "Si", "Si", "Si", "Si", "Si", "Si", "Si", "Si", "C", "C", "C", "C", "C", "C", "C", "C", "Si", "Si", "Si", "Si", "Si", "Si", "Si", "Si", "C", "C", "C", "C", "C", "C", "C", "C", "Si", "Si", "Si", "Si", "Si", "Si", "Si", "Si", "C", "C", "C", "C", "C", "C", "C", "C", "Si", "Si", "Si", "Si", "Si", "Si", "Si", "Si", "C", "C", "C", "C", "C", "C", "C", "C", "Si", "Si", "Si", "Si", "Si", "Si", "Si", "Si", "C", "C", "C", "C", "C", "C", "C", "C", "Si", "Si", "Si", "Si", "Si", "Si", "Si", "Si", "C", "C", "C", "C", "C", "C", "C", "C", "Si", "Si", "Si", "Si", "Si", "Si", "Si", "Si", "C", "C", "C", "C", "C", "C", "C", "C", "Si", "Si", "Si", "Si", "Si", "Si", "Si", "Si", "C", "C", "C", "C", "C", "C", "C", "C", "Si", "Si", "Si", "Si", "Si", "Si", "Si", "Si", "Tm", "Tm", "Tm", "Tm", "Tm", "Tm", "Tm", "Tm", "Tm", "Tm", "Tm", "Tm", "Tm", "Tm", "Tm", "Tm", "Tm", "Tm", "Tm", "Tm", "Tm"], "cartesian_positions_angstrom": [[-5.021, -9.237, -15.532], [-1.967, -0.495, -15.478], [-5.039, -5.64, -15.472], [-2.041, -4.038, -15.503], [-5.103, -2.105, -15.508], [-8.23, -10.942, -15.483], [-2.076, -7.502, -15.504], [-6.154, -7.478, -12.933], [-6.152, -10.989, -12.932], [-6.092, -3.871, -12.748], [-3.008, -2.278, -12.749], [-6.177, -0.294, -12.298], [-3.113, -9.234, -12.245], [-3.099, -5.852, -12.312], [-7.472, -7.659, -10.387], [-7.473, -10.809, -10.387], [-4.844, -10.815, -10.387], [-4.845, -7.654, -10.389], [-1.738, -1.605, -10.324], [-4.816, -4.554, -10.326], [-1.322, -4.551, -10.342], [-4.399, -1.609, -10.342], [-7.694, -9.235, -9.315], [-4.618, -9.235, -9.32], [-4.621, -6.139, -9.269], [-1.541, -0.019, -9.27], [-1.529, -6.135, -9.274], [-4.608, -0.022, -9.277], [-4.612, -3.078, -9.179], [-1.534, -3.081, -9.179], [-3.077, -9.235, -8.222], [-6.152, -0.002, -8.196], [-3.074, -6.155, -8.196], [-6.155, -9.235, -8.19], [-3.076, -0.02, -8.159], [-6.154, -6.136, -8.158], [-6.152, -3.05, -8.124], [-3.073, -3.108, -8.123], [-3.077, -10.768, -7.11], [-3.076, -7.703, -7.11], [-6.157, -7.697, -7.094], [-6.156, -10.774, -7.094], [-6.156, -4.612, -7.059], [-3.076, -1.545, -7.059], [-3.076, -4.646, -7.058], [-6.155, -1.511, -7.058], [-7.7, -10.771, -6.002], [-7.7, -7.701, -6.001], [-4.611, -7.7, -6.003], [-4.611, -10.771, -6.002], [-4.615, -4.626, -5.978], [-4.617, -1.532, -5.978], [-1.538, -4.626, -5.978], [-1.536, -1.531, -5.978], [-7.698, -9.236, -4.905], [-1.539, -6.166, -4.898], [-1.54, -3.078, -4.895], [-4.617, -9.235, -4.906], [-4.618, -6.166, -4.898], [-4.618, -3.079, -4.896], [-4.618, 0.009, -4.898], [-1.54, 0.009, -4.898], [-6.157, -12.314, -3.81], [-6.157, -9.236, -3.81], [-6.157, -6.157, -3.81], [-3.079, -12.314, -3.81], [-3.079, -9.236, -3.81], [-3.079, -6.157, -3.81], [-3.079, -3.079, -3.81], [-6.157, -3.079, -3.81], [-6.157, -10.775, -2.721], [-6.157, -7.696, -2.721], [-6.157, -4.618, -2.721], [-3.079, -10.775, -2.721], [-3.079, -7.696, -2.721], [-3.079, -4.618, -2.721], [-3.079, -1.539, -2.721], [-6.157, -1.539, -2.721], [-1.539, -1.539, -1.633], [-4.618, -10.775, -1.633], [-4.618, -7.696, -1.633], [-4.618, -1.539, -1.633], [-7.696, -10.775, -1.633], [-7.696, -7.696, -1.633], [-1.539, -4.618, -1.633], [-4.618, -4.618, -1.633], [-1.539, 0.0, -0.544], [-4.618, -9.236, -0.544], [-4.618, -6.157, -0.544], [-4.618, 0.0, -0.544], [-7.696, -9.236, -0.544], [-1.539, -6.157, -0.544], [-1.539, -3.079, -0.544], [-4.618, -3.079, -0.544], [-6.157, -3.079, 0.544], [-3.079, -12.314, 0.544], [-3.079, -9.236, 0.544], [-3.079, -3.079, 0.544], [-6.157, -12.314, 0.544], [-6.157, -9.236, 0.544], [-6.157, -6.157, 0.544], [-3.079, -6.157, 0.544], [-6.157, -1.539, 1.633], [-3.079, -10.775, 1.633], [-3.079, -7.696, 1.633], [-3.079, -1.539, 1.633], [-6.157, -10.775, 1.633], [-6.157, -7.696, 1.633], [-6.157, -4.618, 1.633], [-3.079, -4.618, 1.633], [-4.618, -4.618, 2.721], [-4.618, -1.539, 2.721], [-7.696, -10.775, 2.721], [-1.539, -4.618, 2.721], [-1.539, -1.539, 2.721], [-4.618, -10.775, 2.721], [-4.618, -7.696, 2.721], [-7.696, -7.696, 2.721], [-4.618, -3.079, 3.81], [-7.696, -12.314, 3.81], [-7.696, -9.236, 3.81], [-1.539, -3.079, 3.81], [-4.618, -12.314, 3.81], [-4.618, -9.236, 3.81], [-4.618, -6.157, 3.81], [-1.539, -6.157, 3.81], [-3.08, -6.155, 4.896], [-3.077, -3.081, 4.895], [-6.148, -12.307, 4.902], [-6.156, -6.154, 4.895], [-6.159, -3.081, 4.896], [-3.088, -12.306, 4.903], [-3.088, -9.243, 4.903], [-6.148, -9.243, 4.902], [-3.092, -7.698, 5.975], [-6.142, -7.697, 5.973], [-6.171, -1.538, 5.975], [-3.063, -1.538, 5.972], [-3.077, -4.618, 5.993], [-6.157, -4.618, 5.993], [-3.093, -10.775, 6.019], [-6.143, -10.774, 6.018], [-7.694, -7.708, 7.016], [-4.615, -1.527, 7.014], [-7.697, -10.774, 7.086], [-4.619, -7.691, 7.089], [-1.54, -1.544, 7.09], [-4.617, -4.62, 7.082], [-1.538, -4.614, 7.085], [-4.619, -10.775, 7.163], [-7.693, -6.183, 8.079], [-4.614, -3.053, 8.074], [-7.696, -12.322, 8.136], [-7.697, -9.227, 8.137], [-4.621, -9.194, 8.225], [-1.542, -0.041, 8.227], [-1.54, -3.094, 8.218], [-4.619, -6.14, 8.215], [-3.132, -0.224, 9.287], [-6.21, -9.014, 9.286], [-6.106, -0.252, 9.278], [-3.031, -8.988, 9.279], [-3.007, -6.357, 9.23], [-6.227, -6.352, 9.237], [-6.08, -2.872, 9.229], [-3.152, -2.879, 9.237], [-7.712, -10.77, 11.227], [-4.616, -5.25, 11.302], [-1.535, -3.963, 11.305], [-4.629, -1.862, 11.524], [-7.708, -7.362, 11.52], [-4.616, -9.051, 11.707], [-1.534, -0.183, 11.708], [-3.519, -3.716, 14.295], [-6.574, -5.52, 14.291], [-3.516, -10.762, 14.338], [-3.573, -7.193, 14.294], [-6.645, -2.051, 14.263], [-3.602, -0.186, 14.346], [-6.67, -9.054, 14.328], [-7.645, -7.262, 16.996], [-4.587, -5.482, 17.102], [-1.504, -3.759, 17.018], [-7.655, -10.766, 17.081], [-4.594, -9.032, 17.072], [-4.586, -1.981, 17.06], [-1.505, -0.256, 17.011]]}}], "notes_on_the_results": {"notes": ["a thin film of so reactive a metal may not keep the strain whose energy is taken out of the interface energy, and that strain energy is worth about 0.04 J/m², or 5% of the interface energy", "in 1 of its 3 cells the two crystals have mixed, so the interface isn't abrupt: the barrier there is that of the mixed layer found, and not of the contact's own crystal and face, and the interface energy includes the heat of that reaction, as far as this thin cell and short search let it go", "the search could add or remove atoms at the chemical potentials given, as if from a reservoir, and the interface energy includes what that gained; had the two crystals been their only source, with pure elements left over, the same cells would give 0.91 J/m², or less if those elements reacted in turn", "the learned potential has this contact's own cell up to 4% from r²SCAN's, so its choice of cells is less sure", "the bulk lattices, and any relaxation that isn't's, with its printed forces, are from older builds, which hold a lanthanide's 4f shell in the core by other PAW files: pslibrary's, with an added f projector"]}, "run_times": ["structure search with the learned potential PET-MAD, 3 runs (142 to 187 atoms): 584 to 1,180 s each on 16 vCPUs (AMD EPYC).", "r²SCAN relaxation in our DFT code, 3 runs (142 to 187 atoms): 84 to 368 s each on 16 vCPUs (AMD EPYC, Intel Xeon).", "r²SCAN single point of a contact's cell in our DFT code, 3 runs (142 to 187 atoms): 80 to 173 s each on 16 vCPUs (AMD EPYC, Intel Xeon).", "r²SCAN single point of the bulk semiconductor in our DFT code (2 atoms): 4 s on 16 vCPUs (Intel Xeon).", "r²SCAN single points of the bulk references in our DFT code, 2 runs (2 atoms): 7 to 8 s each on 8 vCPUs (Intel Xeon).", "r²SCAN single points of the bulk references in our DFT code, 2 runs (2 atoms): 4 to 6 s each on 16 vCPUs (AMD EPYC).", "r²SCAN relaxation of the bulk contact, strained and unstrained, in our DFT code, 3 runs (2 atoms): 61 to 125 s each on 4 vCPUs (Intel Xeon)."]}